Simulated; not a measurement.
{"formula": "La3Ni2Si3", "space_group": "Cmcm", "property": "optical response and colour of a metal", "method": {"name": "r²SCAN", "program": "dft", "known_error": "In our tests on 21 metals, its reflectance near 633 nm missed the measured one by 4 percentage points in the median, but by 19 to 28 in copper, TiN and AuAl₂, and in an earlier test by 38 in VN."}, "notes": ["The spectrum is that of independent particles, without local fields or spin–orbit coupling. The free electrons' damping isn't calculated, but taken as 0.1 eV. The transitions between bands are smeared by 0.1 eV, and their lifetimes, which would smooth peaks and dips, are left out.", "A reflectance is a flat surface's at normal incidence, and the colour is that of its mirror reflection in daylight. They and ε are means over polarisations. The film is free-standing and has that mean ε, and the sunlight is AM1.5G. The sphere is far smaller than the wavelength, and a value for a range is a mean over photon energy.", "r²SCAN misplaces the f levels of La, so the transitions from or to them are unreliable.", "The lowest plasmon is taken as the first energy at which ε₁ rises through zero with an ε₂ under 2, or under 5 if that zero is sharp. The strongest peak of energy loss can lie far higher. Over 8 eV ε₁ often grazes zero, so the plasmon can be many eV wide, and another zero could have counted. Its energy hasn't been tested against measurement."], "structure": {"cell": {"a": 4.139, "b": 11.009, "c": 15.388}, "sites": [["La", "4c", 0, 0.0639, 0.25], ["La", "8f", 0, 0.3525, 0.0936], ["Ni", "8f", 0, 0.3619, 0.6199], ["Si", "4c", 0, 0.7674, 0.25], ["Si", "8f", 0, 0.0787, 0.0539]], "relaxed_in": "r²SCAN", "starting_structure": "a calculated one from the Alexandria database"}, "values": {"unscreened_plasma_energy_of_free_electrons_eV": 2.0, "least_unscreened_plasma_energy_over_polarisations_eV": 1.61, "polarisation_of_plasmon_and_onset": "along a", "lowest_plasmon_eV": 13.84, "interband_onset_eV": null, "reflectance_percent": {"450 nm": 44, "550 nm": 45, "633 nm": 46, "650 nm": 47}, "permittivity_at_633_nm": {"ε1": 3.5, "ε2": 16}, "interband_ε2": {"0.5 eV": 49, "0.75 eV": 38, "1 eV": 27, "1.25 eV": 23, "1.5 eV": 18, "2 eV": 15, "3 eV": 12, "5 eV": 9.6}, "colour_CIELAB": {"L*": 73, "a*": 0, "b*": 1, "C*": 1}, "sunlight_absorbed_by_an_opaque_piece_percent": 50, "daylight_through_a_10_nm_film_percent": 30, "width_of_hyperbolic_range_eV": 0.0, "absorption_of_a_small_sphere_in_water_um2_per_um3": {"400 to 700 nm": 16, "700 to 1350 nm": 6.4}, "mean_interband_ε2_from_800_to_2500_nm": 30}, "ground_state": {"method": "r²SCAN", "program": "dft", "energy_above_hull_meV_per_atom": 33, "magnetic_order": "none"}, "notes_on_the_results": {"notes": ["The free electrons' plasma energy is 2.00 eV (2.6 along a, 1.7 along b and 1.6 along c). The plasmon is given for light polarised along a, where the crystal conducts best. That polarisation's ε₁ first rises through zero at 0.48 eV, but with an ε₂ of 49 that is too damped to count as a plasmon. The lowest zero that is sharp, or has little loss, is the plasmon at 13.84 eV.", "For light polarised along a, the ε₂ of the transitions between bands is already over 1 at 0.3 eV, the lowest energy that is looked at, so no onset is given. A clear window, in which it stays under 1 just above the plasmon, is looked for only where the plasmon lies under 5 eV.", "At 633 nm, depending on the polarisation, it reflects 49% along a, 45% along b and 45% along c, a contrast of 4 points.", "The absorption of a small sphere of it in water has no strong, clear peak between 0.5 and 5 eV, but rises to 50 μm² per μm³ by 5 eV. The sphere's plasmon needs ε₁ near −3.5 and a small ε₂.", "From 3.25 eV to 3.84 eV, ε₁ is negative for one polarisation and positive for another, and that is the widest of several such stretches. But to count as hyperbolic it has to be larger in size than ε₂ in both, and no such range is 0.05 eV wide. Within that stretch it comes nearest at 3.71 eV, where ε is −0.95 + 8.5i along a, 0.01 + 9.8i along b and 0.97 + 8.9i along c."]}, "run_times": {"this_property": ["r²SCAN single point with independent-particle optics (16 atoms, 192 k-points, 273 bands, k·p interpolation between the k-points): 91 s on 16 vCPUs (AMD EPYC)."]}}